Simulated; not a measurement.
{"formula": "Mg2As2O7", "space_group": "C2/m", "property": "band gap's change with temperature", "method": {"name": "the non-adiabatic theory of Allen, Heine and Cardona, with r²SCAN's electrons and harmonic phonons from displaced atoms in a supercell", "program": "VASP 6.6.1, with our DFT code for the Born charges and the electronic permittivity; phonopy 4.13.0 to test the phonons; and our own scripts for the force constants", "known_error": "In our tests on tetrahedral group IV, III–V and II–VI semiconductors, 12 slopes near 300 K were typically 12% off measurement, mostly too gentle, and 15 zero-point shifts 40% off (most against the values in Miglio et al., arXiv:2011.12765), mostly too large in size, but other crystals may err far more: in LiH the method missed nearly all of the gap's measured fall from 0 to 300 K."}, "notes": ["The remaining notes are on the crystal's structure and ground state.", "The gap in r²SCAN is typically 20 to 30% too narrow, by our tests."], "structure": {"cell": {"a": 6.564, "b": 8.528, "c": 4.773, "beta": 103.41}, "sites": [["Mg", "4g", 0, 0.3109, 0], ["As", "4i", 0.2344, 0, 0.4014], ["O", "2c", 0, 0, 0.5], ["O", "4i", 0.4025, 0, 0.7255], ["O", "8j", 0.2338, 0.1639, 0.2093]], "relaxed_in": "r²SCAN", "starting_structure": "a measured one from the Crystallography Open Database"}, "values": {"slope_at_300_K_meV_per_K": null, "zero_point_shift_meV": null, "shift_at_300_K_meV": null}, "ground_state": {"method": "r²SCAN", "program": "our DFT code", "energy_above_hull_meV_per_atom": 0, "band_gap_eV": 4.31, "magnetic_order": "none"}, "notes_on_the_results": {"notes": ["No shift is given. In r²SCAN it has an imaginary phonon, of 9i meV, away from Γ, so there are no harmonic vibrations to average over. That phonon's wave vector is (0, 1, 0.5), in the reciprocal axes of the cell that is given. Anharmonicity, which is left out, may still hold a warm crystal in this structure."]}, "run_times": {"this_property": ["Our DFT code, r²SCAN single point (11 atoms, 80 k-points): 8 s on 4 vCPUs (AMD EPYC).", "Our DFT code, r²SCAN DFPT permittivity and Born charges with their ground state (11 atoms, 80 k-points, further k-points of its own for the field's response): 31 s on 4 vCPUs (Intel Xeon Platinum 8488C).", "The learned potential PET-OMAD, relaxation, and quasi-harmonic phonons in supercells (11-atom unit cell): 1.8 min on 4 vCPUs (Intel Xeon).", "The learned potential PET-MAD, relaxation, and quasi-harmonic phonons in supercells (11-atom unit cell): 2.5 min on 4 vCPUs (Intel Xeon)."]}}